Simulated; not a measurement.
{"formula": "SrRu2O6", "space_group": "P-31m", "property": "Bader charges", "method": {"name": "r²SCAN, with Bader's analysis of the density", "program": "our DFT code", "known_error": "In our tests on over 100 crystals, our DFT code's and VASP's mean charges of an element differed by 0.01 e in the median, and by about 0.3 e at most, in perchlorates, where our DFT code's match a calculation with all the electrons."}, "notes": ["A Bader charge is not an oxidation state: in a salt it's usually smaller, and in an alloy it also counts how the atoms share the space.", "Our own script averages the atoms' charges, and gives any maximum of the density on a bond between two like atoms of a non-metal or metalloid to those atoms.", "The remaining notes are on the crystal's structure and ground state.", "r²SCAN can choose the wrong magnetic order, or give one to a crystal that really has none."], "caution": "The crystal's structure or ground state is in some doubt; see the notes after the results.", "structure": {"cell": {"a": 5.216, "c": 5.254}, "sites": [["Sr", "1a", 0, 0, 0], ["Ru", "2d", "1/3", "2/3", 0.5], ["O", "6k", 0.379, 0, 0.2998]], "relaxed_in": "r²SCAN", "starting_structure": "a calculated one from the Materials Project"}, "values": {"mean_charges_e": {"Sr": 1.71, "Ru": 2.13, "O": -0.99}, "mean_basin_volumes_Å3": {"Sr": 17.6, "Ru": 10.0, "O": 14.4}}, "ground_state": {"method": "r²SCAN", "program": "our DFT code", "energy_above_hull_meV_per_atom": 0, "magnetic_order": "antiferromagnetic"}, "notes_on_the_results": {"notes": ["The remaining notes are on the crystal's structure and ground state.", "Without a U, the gap in r²SCAN of a compound with moments on an open d shell can be several times too narrow.", "The ground state leaves out spin–orbit coupling, which is strong on Ru, and can change or remove the moments, and with them the order and any gap."]}, "run_times": {"this_property": ["Our DFT code, r²SCAN single point with Bader charges (18 atoms, 196 k-points, spin-polarised): 17 s on 16 vCPUs (AMD EPYC)."]}}